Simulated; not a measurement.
{"formula": "C13H16F3NO", "space_group": "P-1", "property": "band gap", "method": {"name": "HSE06, without phonons or spin–orbit coupling, but for the values that name the coupling", "program": "dft", "known_error": "In our tests on crystals of molecules or rare-gas atoms, HSE06's gap was 2 to 4.6 eV narrower than our G₀W₀'s and 3.8 narrower than one measured band gap, though 0.3 above one edge of absorption."}, "notes": ["Coordinates of k are in the reciprocal axes of the conventional cell."], "structure": {"cell": {"a": 4.705, "b": 11.365, "c": 12.528, "alpha": 101.86, "beta": 99.71, "gamma": 102.66}, "sites": [["C", "2i", 0.0865, 0.3963, 0.1921], ["C", "2i", 0.1046, 0.6892, 0.5303], ["C", "2i", 0.1334, 0.8574, 0.424], ["C", "2i", 0.1673, 0.3199, 0.0949], ["C", "2i", 0.1704, 0.0287, 0.3221], ["C", "2i", 0.1919, 0.1991, 0.0941], ["C", "2i", 0.1896, 0.7315, 0.4296], ["C", "2i", 0.2367, 0.3727, 0.0087], ["C", "2i", 0.2391, 0.905, 0.3286], ["C", "2i", 0.2895, 0.134, 0.0067], ["C", "2i", 0.2879, 0.0803, 0.2317], ["C", "2i", 0.3368, 0.3077, 0.9226], ["C", "2i", 0.3646, 0.1884, 0.9222], ["H", "2i", 0.0688, 0.9792, 0.6894], ["H", "2i", 0.0821, 0.8556, 0.7997], ["H", "2i", 0.1063, 0.1498, 0.5847], ["H", "2i", 0.1358, 0.327, 0.4746], ["H", "2i", 0.0657, 0.6618, 0.3523], ["H", "2i", 0.1632, 0.6027, 0.5367], ["H", "2i", 0.2188, 0.7595, 0.6082], ["H", "2i", 0.1338, 0.8356, 0.2491], ["H", "2i", 0.2445, 0.9263, 0.5037], ["H", "2i", 0.2165, 0.4659, 0.0099], ["H", "2i", 0.2791, 0.0988, 0.4013], ["H", "2i", 0.3047, 0.0402, 0.0053], ["H", "2i", 0.3914, 0.35, 0.8561], ["H", "2i", 0.4406, 0.1355, 0.8557], ["H", "2i", 0.4265, 0.737, 0.4321], ["H", "2i", 0.4801, 0.9161, 0.3393], ["O", "2i", 0.4733, 0.9319, 0.7906], ["N", "2i", 0.1192, 0.144, 0.1804], ["F", "2i", 0.0535, 0.5064, 0.1746], ["F", "2i", 0.1719, 0.6611, 0.7859], ["F", "2i", 0.2982, 0.4234, 0.2873]], "relaxed_in": "r²SCAN+rVV10", "starting_structure": "a measured one from the Crystallography Open Database"}, "values": {"band_gap_eV": 4.95, "gap_type": "direct", "valence_top_at": "zone-boundary point k = (0, 0.5, 0)", "conduction_bottom_at": "zone-boundary point k = (0, 0.5, 0)", "least_direct_gap_eV": 4.95, "band_gap_with_spin_orbit_eV": 4.95}, "ground_state": {"method": "r²SCAN+rVV10", "program": "dft", "energy_above_hull_meV_per_atom": 184, "band_gap_eV": 4.12, "magnetic_order": "none"}, "notes_on_the_results": {"notes": ["The conduction bands are as low at the zone-boundary point k = (0, 0.5, −0.5), to within 0.01 eV.", "Spin–orbit coupling doesn't change the gap in r²SCAN on this structure, and so is taken not to change HSE06's.", "The remaining notes are on the crystal's structure and ground state.", "Its volume ends 6% smaller than in the measured structure from which it began. The calculation leaves out thermal and zero-point expansion."]}, "run_times": {"this_property": ["HSE06 single point with band energies (68 atoms, 12 k-points, bands at 4 k-points): 33 s on 32 vCPUs (AMD EPYC).", "r²SCAN single point, 2 runs (68 atoms): 10 s (16 k-points) and 23 s (80 k-points) on 16 vCPUs (AMD EPYC).", "r²SCAN single point with band energies, 2 runs (68 atoms, 16 k-points): 10 s (bands at 15 k-points) and 14 s (bands at 52 k-points) on 16 vCPUs (AMD EPYC).", "r²SCAN+SOC single point with band energies (68 atoms, 16 k-points, with a search for the band edges over many further k-points): 34 s on 16 vCPUs (AMD EPYC).", "Together these used 42 vCPU-minutes.", "Of these, the runs added for a study of the band edges with spin–orbit coupling (methods run: r²SCAN, r²SCAN+SOC) used 24 vCPU-minutes.", "A calculation may also rest on runs that weren't added for it."]}}